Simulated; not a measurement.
{"formula": "BaAmCl6", "space_group": "R-3", "property": "effective masses", "method": {"name": "r²SCAN+rVV10 without spin–orbit coupling or phonons, as the bare bands' conductivity masses, averaged over each edge's carriers at 300 K", "program": "The DFT code and BoltzTraP2 26.3.1"}, "notes": ["A carrier's mass is the harmonic mean over directions.", "The distance to the next band is the least at one k-point, among the states within 0.1 eV of the edge.", "A density-of-states mass is that of one band with both spins which would hold as many carriers.", "The moments are held in their order, which a real crystal may have lost at 300 K. Another order, even of nearly the same energy, can halve or double a heavy mass.", "In reality an actinide's 5f bands are much changed by spin–orbit coupling and by correlation, which are left out, so the figures for any edge that is made of them are only a rough guide.", "Coordinates of k are in the reciprocal axes of the conventional cell.", "The remaining notes are on the crystal's structure and ground state.", "Nearly all the compounds of Am from which the hull is built are copies of like elements' compounds, so a missing competing phase is likelier than usual.", "A partly filled 5f shell has several states in r²SCAN, and a calculation can end in one that is up to 0.1 eV per atom above the lowest, with another gap and another ranking of the magnetic orders. In our tests against measurement, r²SCAN bound trivalent americium too weakly, by about 0.8 eV for each Am atom, and tetravalent by 0.4. So it can make americium divalent where it really isn't.", "r²SCAN puts the filled 5f levels of americium too high and the empty ones too low, so the real gap may be much wider than r²SCAN's, as it was by 1.5 to 2 eV in our tests of three dioxides.", "The ground state's two gaps alone don't show whether spin–orbit coupling has inverted the bands.", "With spin–orbit coupling a gap in r²SCAN+rVV10 is usually too narrow, unless the bands are inverted, so it needn't be nearer the real one than the gap without.", "r²SCAN+rVV10 can choose the wrong magnetic order, or give one to a crystal that really has none."], "caution": "Some of these results are doubtful; see the notes after them.", "values": {"electron_mass_mₑ": 11, "electron_masses_by_direction_mₑ": {"in the ab plane": 7.9, "along c": 37}, "electron_density_of_states_mass_mₑ": 11, "effective_density_of_conduction_states_at_300_K_per_cm3": 8.6e+20, "conduction_bottom_at": "zone-boundary point k = (0.5, 0, 0.5)", "distance_to_the_next_conduction_band_of_its_spin_eV": 0.0, "distance_to_the_conduction_bottom_of_the_other_spin_eV": 2.18, "hole_mass_mₑ": 6.3, "hole_masses_by_direction_mₑ": {"in the ab plane": 18, "along c": 2.7}, "hole_density_of_states_mass_mₑ": 6.6, "effective_density_of_valence_states_at_300_K_per_cm3": 4.2e+20, "valence_top_at": "Γ", "distance_to_the_next_valence_band_of_its_spin_eV": 0.22, "distance_to_the_valence_top_of_the_other_spin_eV": 0.64}, "structure": {"cell": {"a": 6.602, "c": 20.055}, "sites": [["Ba", "3a", 0, 0, 0], ["Am", "3b", 0, 0, 0.5], ["Cl", "18f", 0.0513, 0.3331, 0.4203]], "relaxed_in": "r²SCAN+rVV10", "starting_structure": "a guess, made by putting other elements into another crystal's structure, with its cell estimated from like compounds, by learned potentials and a fit to DFT's volumes"}, "ground_state": {"method": "r²SCAN+rVV10", "program": "dft", "energy_above_hull_meV_per_atom": 110, "magnetic_order": "ferromagnetic", "kind_of_order_is_decided_in_this_method": false}, "notes_on_the_results": {"notes": ["Spin–orbit coupling, which is left out, takes much of r²SCAN+rVV10's gap, so the real masses may be far from these, and even several times lighter.", "HSE06 puts the valence top near k = (0.2, 0.2, 0), so the holes' masses may differ from these.", "The gap of these bands, 0.62 eV, is well under HSE06's, 1.84, so their edges may be other states than the real ones, or have other shapes.", "The remaining notes are on the crystal's structure and ground state.", "One compound that might be among its lowest competing phases, Ba₄Am₃Cl₁₆ (structure by analogy, space group R-3, with 46 atoms in its primitive cell), went uncalculated, so the energy above the hull may be too low.", "The ground state's moments on americium are the spins alone, without the orbital moments that spin–orbit coupling brings. The real moments on americium, and their order, may be quite different, or they may vanish.", "The magnetic order is undecided, since the lowest states are too close to rank with confidence.", "The gap depends on the order: in r²SCAN+rVV10 and on the same k-points, another state, with opposed spins and no net moment, has a gap that is 0.06 eV wider."], "on_the_method": {"known_error": "We have no test on magnets or on bands as narrow as its electrons' and holes', whose masses depend strongly on the functional, and whose real carriers often hop as small polarons."}}, "run_times": {"this_property": ["r²SCAN+rVV10 single point with band energies, 5 runs (8 atoms, 200 k-points, spin-polarised): from 16 s (bands at 36 k-points) to 29 s (bands at 320 k-points) on 16 vCPUs (AMD EPYC), summing to 2.0 min.", "BoltzTraP2, band interpolation and Boltzmann transport (8 atoms, 4 bands, 463 irreducible k-points): 4 s on 4 vCPUs (Intel Xeon).", "Together these used 33 vCPU-minutes."]}}